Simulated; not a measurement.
{"reaction": "[YF3]2 → 2 YF3", "what": "Splitting the dimer of yttrium trifluoride, in the gas", "about": "Each species is calculated as one uncharged molecule in vacuum, in its lowest form found, whatever its form in a real solid, liquid or vapour. Molecules are chosen to fill series, and some have never been made.", "series": ["Splitting the dimer of MF3, in the gas", "Splitting the dimer of YZ3, in the gas"], "method": {"program": "The DFT code, in Gaussian basis sets, with all electrons and scalar relativity (X2C).", "structures": "Shapes, conformers and spins were searched with the learned potential OrbMol-v2. The lowest few of each spin were then relaxed in PBE0-D3(BJ), which also gave the harmonic vibrations. That used x2c-TZVPPall on C and H, and the energies' basis on other atoms.", "energies": "Single points on those structures, each with a search for lower electronic states, in x2c-TZVPPall (quadruple zeta from K on) with added diffuse functions, and with no counterpoise correction. Open shells are unrestricted, and so is a singlet where that lowers it. Each species has the spin that is lowest in ωB97M-V, which is the main method. ωB97M(2) is a double hybrid.", "CCSD(T)": "On restricted Hartree–Fock orbitals, in x2c-TZVPPall, plus MP2's change on going to x2c-QZVPPall with added diffuse functions. Hf to Hg instead have cc-pwCVTZ-PP and cc-pwCVQZ-PP, with core potentials. The valence is correlated, with any shells just under it, and the rest is frozen. It isn't extrapolated to a complete basis.", "thermal_terms": "An ideal gas at 1 bar, of rigid rotors with PBE0-D3(BJ)'s unscaled harmonic vibrations. The entropy of modes under about 100 cm⁻¹ is damped by Grimme's formula. Only one conformer counts, so entropies and free energies of floppy molecules are rough. All the methods share these terms, and the spin–orbit shift.", "charges_and_bond_orders": "Intrinsic charges and spin populations come from the DFT code's own form of intrinsic atomic orbitals, and bond orders are Wiberg–Mayer indices in similar orbitals.", "spin_orbit_coupling": "Its shift is that of self-consistent two-component PBE0, in a triple-zeta basis with spin–orbit core potentials on heavy atoms. A light degenerate radical has its first-order lowering instead, and a free F, Cl or Br atom has its hydride's shift plus that lowering (an atom's from the DFT code's built-in PBE atom)."}, "check_against_measurements": "This reaction counts as unchecked, as the check had too few cases like it. On 20 measured enthalpies of splitting dimers (halides of Li, Na, K, Al, Ga, In, Sn and Fe, and Al2Me6), ωB97M-V is off by a mean of 5 kJ/mol (3.1%), and passes the marks that were set beforehand.", "check_of_the_search": "Of 139 random reactions that were searched again, with 2.5 times the effort and other random starts, 0 of 263 species and 2 of 32 saddles came out over 4 kJ/mol lower. The largest fall in a barrier was 41 kJ/mol (13%). The reaction enthalpies moved by a mean of 0.1 kJ/mol (0.04%). That leaves out 1 whose repeat hadn't ended.", "products_less_reactants": {"enthalpy_at_298_K_kJ_per_mol": {"ωB97M-V": 252.9, "PBE0-D3(BJ)": 244.6, "r²SCAN-D4": 251.2, "ωB97M(2)": 256.0, "CCSD(T)": 265.0}, "agreement": "The 5 values agree on its sign. They span 20 kJ/mol, or 8% of ωB97M-V's.", "its_parts_kJ_per_mol": {"ωB97M-V electronic energy": 258.2, "spin–orbit shift": -0.1, "PBE0-D3(BJ) zero-point energy": -5.2, "heating to 298 K": 0.0}, "PBE0-D3(BJ)_entropy_at_298_K_J_per_mol_K": 171, "ωB97M-V_Gibbs_energy_at_1_bar_kJ_per_mol": {"298 K": 202, "500 K": 166, "700 K": 131}, "D3(BJ)_dispersion's_part_of_PBE0's_value_kJ_per_mol": 6.5}, "ceilings_on_the_rate": {"method": "A rough ceiling, as no path was searched: the equilibrium constant, times the rate at which the two products would rejoin if every collision of hard spheres 5 Å across did so, and at most kT/h. A barrier to rejoining, a change of spin or the need to line up makes the real rate lower, perhaps by powers of ten. It's the forward rate alone, in the high-pressure limit, so a small molecule at a reactor's pressure can be far slower, and a surface far faster. The rates aren't checked against measurements, and an error of 10 kJ/mol changes one 8-fold at 300 °C. The methods share their entropies, whose error can be tenfold too, and isn't in the spread.", "200 °C": {"log10_of_the_rate_per_s": {"ωB97M-V": -9.5, "PBE0-D3(BJ)": -8.6, "r²SCAN-D4": -9.3, "ωB97M(2)": -9.8, "CCSD(T)": -10.8}, "spread_across_methods_in_powers_of_ten": 2.3, "in_ωB97M-V": {"set_by": "the products' parting", "ΔH_kJ_per_mol": 250, "log10_of_the_prefactor_of_exp(−ΔH/RT)_per_s": 18.1}}, "300 °C": {"log10_of_the_rate_per_s": {"ωB97M-V": -4.6, "PBE0-D3(BJ)": -3.9, "r²SCAN-D4": -4.5, "ωB97M(2)": -4.9, "CCSD(T)": -5.7}, "spread_across_methods_in_powers_of_ten": 1.9, "in_ωB97M-V": {"set_by": "the products' parting", "ΔH_kJ_per_mol": 248, "log10_of_the_prefactor_of_exp(−ΔH/RT)_per_s": 18.0}}, "400 °C": {"log10_of_the_rate_per_s": {"ωB97M-V": -1.2, "PBE0-D3(BJ)": -0.6, "r²SCAN-D4": -1.1, "ωB97M(2)": -1.5, "CCSD(T)": -2.2}, "spread_across_methods_in_powers_of_ten": 1.6, "in_ωB97M-V": {"set_by": "the products' parting", "ΔH_kJ_per_mol": 247, "log10_of_the_prefactor_of_exp(−ΔH/RT)_per_s": 17.9}}}, "species": [{"species": "[YF3]2", "name": "yttrium trifluoride dimer", "formula": "F6Y2", "spin": "singlet", "starts_relaxed": {"by the learned potential": 56, "by DFT, until clearly higher": 4}, "in_PBE0-D3(BJ)": {"bonds_to_the_centre": [{"ligand": "F", "count": 4, "distances_Å": {"Y–F": 1.979}, "bond_order": 0.78, "relaxed_force_constant_N_per_m": 311, "ligand's_intrinsic_charge_e": -0.56}, {"ligand": "F", "count": 2, "binds": "bridging", "distances_Å": {"Y–F": [2.189, 2.19]}, "sum_of_those_bonds'_orders": 0.79, "ligand's_intrinsic_charge_e": -0.56}], "angles_degrees": {"F–Y–F": [73, 115, 117]}, "distance_between_the_centres_Å": 3.511, "bond_order_between_the_centres": 0.0, "centre's_charge_e": {"intrinsic": 1.67, "Bader": 2.35}, "dipole_moment_D": 0.01, "highest_filled_level_eV": -10.81, "orbital_gap_eV": 9.02, "zero_point_energy_kJ_per_mol": 30.1, "entropy_at_298_K_J_per_mol_K": 451, "strongest_harmonic_infrared_bands_[cm⁻¹,km/mol]": [[137, 31], [370, 136], [429, 348], [582, 189], [599, 439]], "atoms_Å": "Y 0.000 0.000 0.000; F -0.624 -1.840 -0.376; F 0.843 0.312 1.763; F 0.985 1.002 -1.680; Y -0.366 2.592 -2.340; F 0.261 4.428 -1.953; F -1.208 2.290 -4.105; F -1.353 1.587 -0.665"}}, {"species": "YF3", "name": "yttrium trifluoride", "formula": "F3Y", "spin": "singlet", "starts_relaxed": {"by the learned potential": 16, "by DFT, until clearly higher": 3}, "in_PBE0-D3(BJ)": {"bonds_to_the_centre": [{"ligand": "F", "count": 3, "distances_Å": {"Y–F": 1.991}, "bond_order": 0.75, "relaxed_force_constant_N_per_m": 302, "ligand's_intrinsic_charge_e": -0.58}], "angles_degrees": {"F–Y–F": [120]}, "centre's_charge_e": {"intrinsic": 1.73, "Bader": 2.34}, "dipole_moment_D": 0.0, "highest_filled_level_eV": -10.54, "orbital_gap_eV": 8.27, "zero_point_energy_kJ_per_mol": 12.4, "entropy_at_298_K_J_per_mol_K": 311, "strongest_harmonic_infrared_bands_[cm⁻¹,km/mol]": [[144, 35], [589, 480]], "atoms_Å": "Y 0.000 0.000 0.000; F 0.958 -1.165 -1.299; F 0.022 1.977 -0.232; F -0.980 -0.812 1.531"}}], "notes_on_the_results": {"remarks": ["The dimer is bridged by 2 F."]}, "run_times": ["search over shapes, conformers and spins, with the learned potential OrbMol-v2, 2 runs (4 to 8 atoms): 17 to 96 s each on 4 vCPUs (AMD EPYC).", "PBE0-D3(BJ) relaxations and vibrations, in the DFT code (8 atoms): 561 s on 8 vCPUs (AMD EPYC).", "single points in four functionals, with PBE0's charges and bond orders, in the DFT code (8 atoms): 87 s on 8 vCPUs (AMD EPYC).", "PBE0-D3(BJ) relaxations and vibrations, in the DFT code (4 atoms): 120 s on 4 vCPUs (AMD EPYC).", "single points in four functionals, with PBE0's charges and bond orders, in the DFT code (4 atoms): 68 s on 4 vCPUs (AMD EPYC).", "PBE0 single points without and with spin–orbit coupling, in the DFT code, 2 runs (4 to 8 atoms): 7 to 19 s each on 4 vCPUs (AMD EPYC).", "CCSD(T) in a triple-zeta basis, and MP2 in a quadruple-zeta one, in the DFT code (8 atoms): 220 s on 16 vCPUs (AMD EPYC).", "CCSD(T) in a triple-zeta basis, and MP2 in a quadruple-zeta one, in the DFT code (4 atoms): 21 s on 8 vCPUs (AMD EPYC)."]}